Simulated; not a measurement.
{"series": "ZnO with 4 Na on cation sites and 4 X on cation sites, in a cell of 48 formula units, stress-free", "what_changes": "the element X", "about": "These values are gathered from the members' own records, and the series may have further members that aren't given here. A pair of members is compared in the methods that have both. The methods disagree on it if two put it in opposite orders, each by more than any stated margin, and it's otherwise too close to tell if one is within that margin. Signs are counted likewise. A percentage is null where the mean size is within the margin. Agreement between methods doesn't show that they're right.", "quantities": [{"quantity": "the rock salt phase's energy over the wurtzite phase's, in meV per formula unit", "methods_and_checks": ["DFT, from structures that the learned potential PET-MAD proposed. Each semilocal functional has its own relaxations, and any other method is a single point on those of r²SCAN+rVV10. Rock salt's cations are always quasi-random. The nearest checks against measurements follow, for r²SCAN+rVV10. The dopant's share past which rock salt is lower than wurtzite, against where it first appears in films: 33% off on 4 values (mark 25%). This missed our marks. It's 49% against 35 to 40% in AlScN, 37% against 58% in ZnMgO, and 19% against 30% in AlCrN."], "members": [{"member": "B", "r²SCAN+rVV10": 112.0, "r²SCAN": 152.5, "PBEsol": 167.1, "LDA": 159.9, "HSE06": 201.7}, {"member": "Al", "r²SCAN+rVV10": 59.1, "r²SCAN": 111.7, "PBEsol": 120.0, "LDA": 100.9, "HSE06": 165.6}, {"member": "Ga", "r²SCAN+rVV10": 63.7, "r²SCAN": 117.7, "PBEsol": 133.4, "LDA": 115.1, "HSE06": 177.3}, {"member": "In", "r²SCAN+rVV10": 42.1, "r²SCAN": 95.9, "PBEsol": 117.7, "LDA": 100.1, "HSE06": 155.7}, {"member": "Sc", "r²SCAN+rVV10": 22.1, "r²SCAN": 75.5, "PBEsol": 95.0, "LDA": 73.2, "HSE06": 131.4}, {"member": "Y", "r²SCAN+rVV10": 44.1, "r²SCAN": 95.7, "PBEsol": 109.2, "LDA": 91.2, "HSE06": 149.4}], "agreement": {"margin": 2.0, "all methods": {"on_each_member's_sign": {"agree": 6, "disagree": 0}, "on_each_pair's_order": {"agree": 13, "disagree": 0, "too_close_to_tell": 2}}, "r²SCAN against r²SCAN+rVV10": {"on_each_member's_sign": {"agree": 6, "disagree": 0}, "on_each_pair's_order": {"agree": 14, "disagree": 0, "too_close_to_tell": 1}, "mean_difference": 51.0, "mean_absolute_difference_as_percent_of_the_mean_size": 89.2, "mean_absolute_difference_in_changes_between_members_as_percent_of_their_mean_size": 14.2}, "PBEsol against r²SCAN+rVV10": {"on_each_member's_sign": {"agree": 6, "disagree": 0}, "on_each_pair's_order": {"agree": 14, "disagree": 0, "too_close_to_tell": 1}, "mean_difference": 66.5, "mean_absolute_difference_as_percent_of_the_mean_size": 116.4, "mean_absolute_difference_in_changes_between_members_as_percent_of_their_mean_size": 27.0}, "LDA against r²SCAN+rVV10": {"on_each_member's_sign": {"agree": 6, "disagree": 0}, "on_each_pair's_order": {"agree": 13, "disagree": 0, "too_close_to_tell": 2}, "mean_difference": 49.6, "mean_absolute_difference_as_percent_of_the_mean_size": 86.7, "mean_absolute_difference_in_changes_between_members_as_percent_of_their_mean_size": 18.3}, "HSE06 against r²SCAN+rVV10": {"on_each_member's_sign": {"agree": 6, "disagree": 0}, "on_each_pair's_order": {"agree": 14, "disagree": 0, "too_close_to_tell": 1}, "mean_difference": 106.0, "mean_absolute_difference_as_percent_of_the_mean_size": 186.0, "mean_absolute_difference_in_changes_between_members_as_percent_of_their_mean_size": 27.8}}}, {"quantity": "the wurtzite phase's gap, in eV", "methods_and_checks": ["DFT, from structures that the learned potential PET-MAD proposed. Each semilocal functional has its own relaxations, and any other method is a single point on those of r²SCAN+rVV10. The gap counts a defect's level. The nearest checks against measurements follow. The HSE06 gap, against AlScN, AlBN, AlYN and ZnMgO films: 12% off on 13 values (mark 10%); the changes are 39% off; 7 of 8 go the right way. This missed our marks."], "members": [{"member": "B", "r²SCAN+rVV10": 1.27, "r²SCAN": 1.31, "PBEsol": 0.82, "LDA": 0.89, "HSE06": 2.57}, {"member": "Al", "r²SCAN+rVV10": 1.19, "r²SCAN": 1.23, "PBEsol": 0.72, "LDA": 0.79, "HSE06": 2.47}, {"member": "Ga", "r²SCAN+rVV10": 1.01, "r²SCAN": 1.05, "PBEsol": 0.55, "LDA": 0.61, "HSE06": 2.28}, {"member": "In", "r²SCAN+rVV10": 0.82, "r²SCAN": 0.86, "PBEsol": 0.39, "LDA": 0.43, "HSE06": 2.04}, {"member": "Sc", "r²SCAN+rVV10": 1.37, "r²SCAN": 1.41, "PBEsol": 0.9, "LDA": 0.98, "HSE06": 2.65}, {"member": "Y", "r²SCAN+rVV10": 1.34, "r²SCAN": 1.38, "PBEsol": 0.87, "LDA": 0.95, "HSE06": 2.62}], "agreement": {"margin": 0.03, "all methods": {"on_each_member's_sign": {"agree": 6, "disagree": 0}, "on_each_pair's_order": {"agree": 14, "disagree": 0, "too_close_to_tell": 1}}, "r²SCAN against r²SCAN+rVV10": {"on_each_member's_sign": {"agree": 6, "disagree": 0}, "on_each_pair's_order": {"agree": 14, "disagree": 0, "too_close_to_tell": 1}, "mean_difference": 0.04, "mean_absolute_difference_as_percent_of_the_mean_size": 3.4, "mean_absolute_difference_in_changes_between_members_as_percent_of_their_mean_size": 0.0}, "PBEsol against r²SCAN+rVV10": {"on_each_member's_sign": {"agree": 6, "disagree": 0}, "on_each_pair's_order": {"agree": 14, "disagree": 0, "too_close_to_tell": 1}, "mean_difference": -0.458, "mean_absolute_difference_as_percent_of_the_mean_size": 39.3, "mean_absolute_difference_in_changes_between_members_as_percent_of_their_mean_size": 7.1}, "LDA against r²SCAN+rVV10": {"on_each_member's_sign": {"agree": 6, "disagree": 0}, "on_each_pair's_order": {"agree": 14, "disagree": 0, "too_close_to_tell": 1}, "mean_difference": -0.392, "mean_absolute_difference_as_percent_of_the_mean_size": 33.6, "mean_absolute_difference_in_changes_between_members_as_percent_of_their_mean_size": 3.4}, "HSE06 against r²SCAN+rVV10": {"on_each_member's_sign": {"agree": 6, "disagree": 0}, "on_each_pair's_order": {"agree": 14, "disagree": 0, "too_close_to_tell": 1}, "mean_difference": 1.27, "mean_absolute_difference_as_percent_of_the_mean_size": 109.0, "mean_absolute_difference_in_changes_between_members_as_percent_of_their_mean_size": 11.3}}}, {"quantity": "the barrier to uniform reversal by the layered hexagonal structure, in meV per formula unit", "methods_and_checks": ["DFT, from structures that the learned potential PET-MAD proposed. Each semilocal functional has its own relaxations, and any other method is a single point on those of r²SCAN+rVV10. A barrier is its top over the starting state, so it leaves out the larger climb from any lower structure on the way. Barriers have no measured values. The nearest checks against measurements follow, for r²SCAN+rVV10. The steepest slope of a uniform reversal's energy against its polarisation, in stress-free cells, against alloy films' coercive fields: 4.0 times as large on 9 values (mark 50%). This missed our marks. In clamped AlScN it's 6 times. Films switch by nuclei and moving walls. That slope's relative changes, against those of coercive fields: the changes are 39% off; 12 of 14 go the right way. This met our marks."], "members": [{"member": "B", "r²SCAN+rVV10": 155.7, "r²SCAN": 166.5, "PBEsol": 163.5, "LDA": 161.6, "HSE06": 182.2}, {"member": "Al", "r²SCAN+rVV10": 68.4, "r²SCAN": 78.8, "PBEsol": 78.0, "LDA": 74.4, "HSE06": 89.4}, {"member": "Ga", "r²SCAN+rVV10": 69.6, "r²SCAN": 80.8, "PBEsol": 83.6, "LDA": 80.2, "HSE06": 93.1}, {"member": "In", "r²SCAN+rVV10": 59.4, "r²SCAN": 70.5, "PBEsol": 76.4, "LDA": 73.7, "HSE06": 83.3}, {"member": "Sc", "r²SCAN+rVV10": 48.7, "r²SCAN": 59.8, "PBEsol": 64.1, "LDA": 60.2, "HSE06": 71.0}, {"member": "Y", "r²SCAN+rVV10": 61.0, "r²SCAN": 71.2, "PBEsol": 73.8, "LDA": 71.6, "HSE06": 81.0}], "agreement": {"margin": 2.0, "all methods": {"on_each_member's_sign": {"agree": 6, "disagree": 0}, "on_each_pair's_order": {"agree": 12, "disagree": 0, "too_close_to_tell": 3}}, "r²SCAN against r²SCAN+rVV10": {"on_each_member's_sign": {"agree": 6, "disagree": 0}, "on_each_pair's_order": {"agree": 13, "disagree": 0, "too_close_to_tell": 2}, "mean_difference": 10.8, "mean_absolute_difference_as_percent_of_the_mean_size": 14.0, "mean_absolute_difference_in_changes_between_members_as_percent_of_their_mean_size": 1.3}, "PBEsol against r²SCAN+rVV10": {"on_each_member's_sign": {"agree": 6, "disagree": 0}, "on_each_pair's_order": {"agree": 12, "disagree": 0, "too_close_to_tell": 3}, "mean_difference": 12.8, "mean_absolute_difference_as_percent_of_the_mean_size": 16.6, "mean_absolute_difference_in_changes_between_members_as_percent_of_their_mean_size": 11.3}, "LDA against r²SCAN+rVV10": {"on_each_member's_sign": {"agree": 6, "disagree": 0}, "on_each_pair's_order": {"agree": 12, "disagree": 0, "too_close_to_tell": 3}, "mean_difference": 9.82, "mean_absolute_difference_as_percent_of_the_mean_size": 12.7, "mean_absolute_difference_in_changes_between_members_as_percent_of_their_mean_size": 10.2}, "HSE06 against r²SCAN+rVV10": {"on_each_member's_sign": {"agree": 6, "disagree": 0}, "on_each_pair's_order": {"agree": 13, "disagree": 0, "too_close_to_tell": 2}, "mean_difference": 22.9, "mean_absolute_difference_as_percent_of_the_mean_size": 29.6, "mean_absolute_difference_in_changes_between_members_as_percent_of_their_mean_size": 7.4}}}, {"quantity": "the barrier on the lowest free path found, in meV per formula unit", "methods_and_checks": ["DFT, from structures that the learned potential PET-MAD proposed. Each semilocal functional has its own relaxations, and any other method is a single point on those of r²SCAN+rVV10. A barrier is its top over the starting state, so it leaves out the larger climb from any lower structure on the way. On a free path the rows of atoms needn't reverse in step, so its barrier depends on the cell's size. The main method is r²SCAN+rVV10. The other methods have only the saddle that is highest in the main one. Barriers have no measured values. The nearest checks against measurements follow, for r²SCAN+rVV10. The steepest slope of a uniform reversal's energy against its polarisation, in stress-free cells, against alloy films' coercive fields: 4.0 times as large on 9 values (mark 50%). This missed our marks. In clamped AlScN it's 6 times. Films switch by nuclei and moving walls. That slope's relative changes, against those of coercive fields: the changes are 39% off; 12 of 14 go the right way. This met our marks."], "members": [{"member": "B", "r²SCAN+rVV10": 73.5, "r²SCAN": 67.8, "PBEsol": 66.4, "LDA": 75.1, "HSE06": 63.6}, {"member": "Al", "r²SCAN+rVV10": 52.9, "r²SCAN": 48.5, "PBEsol": 47.2, "LDA": 53.3, "HSE06": 43.1}, {"member": "Ga", "r²SCAN+rVV10": 53.0, "r²SCAN": 49.3, "PBEsol": 47.9, "LDA": 53.7, "HSE06": 44.9}, {"member": "In", "r²SCAN+rVV10": 55.4, "r²SCAN": 51.7, "PBEsol": 49.7, "LDA": 56.2, "HSE06": 49.4}, {"member": "Sc", "note": "Its rows are in step at its top. Its own record lists a doubt. In PBEsol and LDA no saddle was found near the free path's top, so it has no value there.", "r²SCAN+rVV10": 45.7, "r²SCAN": 57.3, "HSE06": 69.7}, {"member": "Y", "r²SCAN+rVV10": 42.7, "r²SCAN": 42.5, "PBEsol": 43.4, "LDA": 45.7, "HSE06": 43.3}], "agreement": {"margin": 2.0, "all methods": {"on_each_member's_sign": {"agree": 6, "disagree": 0}, "on_each_pair's_order": {"agree": 7, "disagree": 4, "too_close_to_tell": 4}}, "r²SCAN against r²SCAN+rVV10": {"on_each_member's_sign": {"agree": 6, "disagree": 0}, "on_each_pair's_order": {"agree": 11, "disagree": 3, "too_close_to_tell": 1}, "mean_difference": -1.02, "mean_absolute_difference_as_percent_of_the_mean_size": 9.1, "mean_absolute_difference_in_changes_between_members_as_percent_of_their_mean_size": 54.1}, "HSE06 against r²SCAN+rVV10": {"on_each_member's_sign": {"agree": 6, "disagree": 0}, "on_each_pair's_order": {"agree": 8, "disagree": 4, "too_close_to_tell": 3}, "mean_difference": -1.53, "mean_absolute_difference_as_percent_of_the_mean_size": 18.1, "mean_absolute_difference_in_changes_between_members_as_percent_of_their_mean_size": 110.7}, "PBEsol against r²SCAN+rVV10": {"on_each_member's_sign": {"agree": 5, "disagree": 0}, "on_each_pair's_order": {"agree": 8, "disagree": 0, "too_close_to_tell": 2}, "mean_difference": -4.58, "mean_absolute_difference_as_percent_of_the_mean_size": 8.8, "mean_absolute_difference_in_changes_between_members_as_percent_of_their_mean_size": 25.3}, "LDA against r²SCAN+rVV10": {"on_each_member's_sign": {"agree": 5, "disagree": 0}, "on_each_pair's_order": {"agree": 9, "disagree": 0, "too_close_to_tell": 1}, "mean_difference": 1.3, "mean_absolute_difference_as_percent_of_the_mean_size": 2.3, "mean_absolute_difference_in_changes_between_members_as_percent_of_their_mean_size": 9.5}}}, {"quantity": "the polarisation that reverses by the layered hexagonal structure, in μC/cm²", "methods_and_checks": ["DFT, from structures that the learned potential PET-MAD proposed. Each semilocal functional has its own relaxations, and any other method is a single point on those of r²SCAN+rVV10. The nearest checks against measurements follow, for r²SCAN+rVV10. The polarisation, against the remanent one of AlScN, AlBN, AlYN, AlGdN, GaScN and ZnMgO films: 7% off on 15 values (mark 10%); the changes are 37% off; 6 of 6 go the right way. This met our marks."], "members": [{"member": "B", "r²SCAN+rVV10": 86.6, "r²SCAN": 86.0, "PBEsol": 86.7, "LDA": 89.6}, {"member": "Al", "r²SCAN+rVV10": 84.2, "r²SCAN": 83.7, "PBEsol": 84.2, "LDA": 86.6}, {"member": "Ga", "r²SCAN+rVV10": 83.6, "r²SCAN": 83.1, "PBEsol": 83.8, "LDA": 86.1}, {"member": "In", "r²SCAN+rVV10": 77.5, "r²SCAN": 77.6, "PBEsol": 79.1, "LDA": 80.8}, {"member": "Sc", "r²SCAN+rVV10": 75.7, "r²SCAN": 75.9, "PBEsol": 78.7, "LDA": 78.8}, {"member": "Y", "r²SCAN+rVV10": 72.7, "r²SCAN": 72.6, "PBEsol": 73.7, "LDA": 75.8}], "agreement": {"margin": 0.3, "all methods": {"on_each_member's_sign": {"agree": 6, "disagree": 0}, "on_each_pair's_order": {"agree": 15, "disagree": 0}}, "r²SCAN against r²SCAN+rVV10": {"on_each_member's_sign": {"agree": 6, "disagree": 0}, "on_each_pair's_order": {"agree": 15, "disagree": 0}, "mean_difference": -0.233, "mean_absolute_difference_as_percent_of_the_mean_size": 0.4, "mean_absolute_difference_in_changes_between_members_as_percent_of_their_mean_size": 6.1}, "PBEsol against r²SCAN+rVV10": {"on_each_member's_sign": {"agree": 6, "disagree": 0}, "on_each_pair's_order": {"agree": 15, "disagree": 0}, "mean_difference": 0.983, "mean_absolute_difference_as_percent_of_the_mean_size": 1.2, "mean_absolute_difference_in_changes_between_members_as_percent_of_their_mean_size": 20.1}, "LDA against r²SCAN+rVV10": {"on_each_member's_sign": {"agree": 6, "disagree": 0}, "on_each_pair's_order": {"agree": 15, "disagree": 0}, "mean_difference": 2.9, "mean_absolute_difference_as_percent_of_the_mean_size": 3.6, "mean_absolute_difference_in_changes_between_members_as_percent_of_their_mean_size": 6.3}}}]}